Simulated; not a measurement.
{"defect": "a vacancy of O", "place": "1.3 Å from the electrode's outer plane at interface 2", "stack": "amorphous Al₂O₃ between W(110) electrodes", "series": ["A vacancy of O, in a stack of amorphous Al₂O₃ between W(110) electrodes, by its depth", "A vacancy of O at the interface, for amorphous Al₂O₃ between electrodes, by the electrode"], "model": "The clean cell has 245 atoms and an area of 114 Å², with sides of 10.4 and 11.0 Å. It repeats the electrode and the oxide with no vacuum, so it's a shorted capacitor with two interfaces, whose outer planes of metal are 18.2 Å apart. The electrode is 5 atomic planes of bcc W(110). It has r²SCAN's lattice. The oxide has its exact formula, with no further oxygen for the electrode. So thin a glass lies partly in layers along the electrodes. The learned potential PET-MAD melted the oxide and cooled it over 19 ps to its bulk's density, with springs that kept the electrode whole and the layers from mixing. r²SCAN took the lowest of 3 such stacks, tried 42 local disturbances on it (none of the last round lowered it by over 0.06 eV), and relaxed its atoms and period. It is one model, and a real interface has many structures. A barrier comes from a straight line through the oxide's inner potentials, extended towards the metal, though in a glass they can bend. ", "method": "Plane-wave PAW DFT, with waves that fade out about a cutoff of 510 eV and end at 561, a shifted 2×2×1 k-mesh and 0.2 eV of Gaussian smearing, extrapolated to none. The meta-GGA r²SCAN relaxed all the atoms. The screened hybrid HSE06, the meta-GGA LAK and the GGA PBEsol are single points on its structures. Each functional's last run had a search for lower electronic states, and a free spin unless a note says otherwise. A hybrid gives the oxide the widest gap of these, and is the least suited to the metal. The learned potential PET-MAD relaxed 13 starts at this site. r²SCAN relaxed 3 of the resulting forms. Before r²SCAN's lowest form was chosen, another learned potential relaxed 64 distortions of the best so far, and r²SCAN relaxed 3 of the new forms that it gave. The lattice is the clean stack's. Every formation energy includes r²SCAN's step to a 4×4×1 mesh, which is +0.03 eV. The oxide's band edges are its bulk's in the same functional, lined up by the potential at its inner atoms. A glass's lie in the tails of its bands. The cell is neutral, so any charge on the defect comes from the electrodes, whose Fermi level sets it. Every value is for this cell's 8.8 × 10¹³ defects per cm², with no correction to a lone defect. Inside the oxide that density favours smaller charges, lowers a positive defect's levels and raises a negative one's. No value has vibrations or temperature.", "known_errors": "Against 10 measured barriers for electrons, in stacks with stoichiometric interfaces, HSE06 was 1.34 eV off on average (42% of their size), mostly too low. That failed our check, as it did no better between like cases than predicting no change. Against 8 measured barriers for electrons, in stacks with oxidised interfaces, HSE06 was 0.80 eV off on average (25% of their size), mostly too low. That failed our check, as it did no better between like cases than predicting no change. A defect's shift of the barrier had the measured sign in 9 of 9 cases in HSE06, as a median over sites, though 7 of those medians were under 0.1 eV. No formation energy or size of a shift was checked. Where this model's barriers differ from a real gate's, a defect inside the oxide can take another charge there, and its energy differs by about its charge times that. In r²SCAN, doubling the cell's area (at one k-point) lowered the formation energies of charged defects inside the oxide by 0.07 to 0.21 eV in HfO₂ (four cases, averaging 3.5% of their mean size) and by 0.4 to 0.5 eV in SiO₂ (three, 23%). It moved two in amorphous Al₂O₃ by −0.1 and +0.7 eV, the second of which had rebuilt the small cell's glass, and two at an interface by up to 0.06 eV. A harder search, from other random starts, agreed within 0.02 eV in 22 of 23 sampled cases, and lowered one O vacancy in a glass by 1.4 eV (23%). Both used only PET-MAD. Further starts from another learned potential lowered 5 of 50 cases by over 0.1 eV, by a median of 0.4 eV (19%) and up to 4.8, and the method says whether this case had those. No search annealed, so a lower form can still be missed, above all in a glass.", "notes": ["In LAK the program warned that some Bader basins are unstable, as they can be in a metal, so those atoms' charges are less sure."], "conventions": "A formation energy exchanges atoms with O₂ molecules. Edges and peaks count from the Fermi level, and the near atoms' places from the defect, with z rising through the oxide from interface 1 to 2. The barrier runs from the Fermi level to the oxide's conduction edge. The bands' shift fades towards a far electrode because the two are shorted. The barrier's shift follows that of the bands back to the nearer interface, and a positive one raises the electrode's effective work function. A peak is one in the density of Kohn–Sham states on the oxide's atoms near the defect, between −5 and +2.8 eV, and isn't a charge transition level. An orbital of both spins that lay wholly on those atoms would count as two states. The energy of moving this site's O atom elsewhere is the vacancy's formation energy plus that of the O in its new place, in a separate cell with r²SCAN's structure, so the two don't interact. A negative scavenging energy means that the electrode's interior would take it. An O that is added at the interface often takes another's site and pushes that one along it or into the oxide, so its energy depends on this model's structure.", "the_site_in_the_clean_stack_in_r²SCAN": [{"atom": "O233", "bonds_angstrom": ["Al 1.83", "W 2.07", "W 2.14", "W 2.21"], "bader_charge": -1.41}], "formation_energy_eV": {"HSE06": 4.23, "LAK": 4.38, "r²SCAN": 4.41, "PBEsol": 4.2}, "scavenging_energies_eV": {"between the electrode's inner atoms": {"HSE06": 4.94, "LAK": 5.12, "r²SCAN": 4.72, "PBEsol": 4.28}}, "moving_its_O_to_the_nearer_interface_eV": {"HSE06": 0.16, "LAK": 0.2, "r²SCAN": 0.07, "PBEsol": -0.11}, "electron_barrier_of_the_clean_interface_eV": {"HSE06": 1.46, "LAK": 1.17, "r²SCAN": 1.12, "PBEsol": 0.73}, "shift_of_that_barrier_eV": {"HSE06": -0.06, "LAK": -0.05, "r²SCAN": -0.06, "PBEsol": -0.04}, "agreement_of_the_functionals": {"formation_energy": "the same sign in all, with a spread of 0.21 eV, or 5% of its mean size", "shift_of_the_barrier": "the same sign in all, with a spread of 0.02 eV"}, "relaxed_structure": {"r²SCAN": {"bonds_angstrom": {"Al148": {"O171": 1.82, "O154": 1.86, "O88": 1.87, "O81": 1.98}, "W8": {"O83": 2.29, "W9": 2.64, "W12": 2.71, "W23": 2.73, "W28": 2.78, "W4": 2.8, "W27": 3.18, "W24": 3.19, "W13": 3.24}, "W12": {"O88": 2.12, "W13": 2.66, "W27": 2.66, "W18": 2.68, "W8": 2.71, "W28": 3.05, "W17": 3.18, "W15": 3.19, "W2": 3.2}, "W15": {"O83": 2.13, "W14": 2.62, "W16": 2.65, "W27": 2.74, "W30": 2.75, "W32": 3.15, "W10": 3.18, "W12": 3.19, "W23": 3.21}}, "distances_across_the_vacancy_angstrom": {"W8–W12": {"now": 2.71, "clean": 2.76}, "W8–W15": {"now": 2.81, "clean": 2.89}, "Al148–W12": {"now": 2.85, "clean": 2.94}, "W12–W15": {"now": 3.19, "clean": 3.17}, "Al148–W15": {"now": 3.53, "clean": 3.56}, "Al148–W8": {"now": 3.78, "clean": 3.79}}, "new_bonds_between_host_atoms_angstrom": {"W15–O83": 2.13}, "broken_bonds_angstrom": {"W4–O83": 3.35}, "largest_move_of_a_host_atom_angstrom": {"within 5 Å": 1.17, "beyond": 0.12}, "near_atoms_angstrom": {"Al148": [0.06, -1.2, -1.35], "O83": [0.73, 1.91, -0.15], "W12": [-0.85, -1.34, 1.34], "W8": [-1.02, 1.36, 1.22], "W15": [1.68, 0.59, 1.22], "O81": [0.3, 0.46, -2.41], "O88": [0.14, -2.56, -0.08], "Al197": [0.81, 2.15, -1.9], "W16": [1.85, -2.06, 1.25], "O171": [-1.27, -1.61, -2.52], "O154": [1.36, -1.97, -2.43], "W27": [0.43, -0.37, 3.46], "O199": [-2.52, 0.75, -2.6], "W13": [-3.45, -0.78, 1.2], "Al96": [-3.5, 0.66, -1.11], "Al122": [-1.2, -0.02, -3.56], "O164": [2.94, 0.39, -2.43], "W28": [-2.23, 0.32, 3.49], "W23": [0.2, 2.36, 3.44], "W9": [-3.59, 1.94, 1.23], "W14": [4.22, -0.07, 1.33], "W4": [-1.28, 4.15, 1.33], "W18": [-2.0, -2.42, 3.5], "W17": [0.69, -3.12, 3.49], "W30": [2.84, 1.68, 3.47], "W32": [3.07, -1.05, 3.53], "W2": [-3.2, -3.52, 1.25], "W10": [4.06, 2.7, 1.33], "W24": [-2.46, 3.04, 3.51]}}}, "other_minima_without_the_electronic_search": {"r²SCAN": [{"eV_higher": 0.12}, {"eV_higher": 0.23}, {"eV_higher": 0.46}]}, "electrons": {"HSE06": {"oxide_edges_nearest_the_defect_in_the_clean_stack_eV": {"valence": -3.98, "conduction": 1.46}, "those_edges_as_the_layer_of_defects_shifts_them_eV": {"valence": -4.01, "conduction": 1.42}, "peaks_that_it_adds_in_that_gap": "none found", "bader_electrons_gained_by_the_electrode": 1.04, "bader_charges": {"Al148": 2.36, "W8": 0.17, "W12": 0.01, "W15": 0.2}, "their_changes_from_the_clean_stack": {"Al148": -0.21, "W8": -0.36, "W12": -0.47, "W15": 0.01}, "spin_on_the_near_atoms_muB": 0.0, "shift_of_the_oxide's_bands_eV_by_distance_from_that_interface": {"4 Å": -0.04, "7 Å": -0.04, "10 Å": -0.03, "12 Å": -0.02, "15 Å": -0.01}}, "LAK": {"oxide_edges_nearest_the_defect_in_the_clean_stack_eV": {"valence": -3.31, "conduction": 1.17}, "those_edges_as_the_layer_of_defects_shifts_them_eV": {"valence": -3.33, "conduction": 1.15}, "peaks_that_it_adds_in_that_gap": "none found", "bader_electrons_gained_by_the_electrode": 1.03, "bader_charges": {"Al148": 2.36, "W8": 0.16, "W12": 0.0, "W15": 0.19}, "their_changes_from_the_clean_stack": {"Al148": -0.23, "W8": -0.36, "W12": -0.47, "W15": 0.02}, "spin_on_the_near_atoms_muB": 0.0, "shift_of_the_oxide's_bands_eV_by_distance_from_that_interface": {"4 Å": -0.03, "7 Å": -0.03, "10 Å": -0.03, "12 Å": -0.02, "15 Å": -0.01}}, "r²SCAN": {"oxide_edges_nearest_the_defect_in_the_clean_stack_eV": {"valence": -3.25, "conduction": 1.12}, "those_edges_as_the_layer_of_defects_shifts_them_eV": {"valence": -3.28, "conduction": 1.1}, "peaks_that_it_adds_in_that_gap": "none found", "bader_electrons_gained_by_the_electrode": 1.02, "bader_charges": {"Al148": 2.36, "W8": 0.16, "W12": 0.01, "W15": 0.19}, "their_changes_from_the_clean_stack": {"Al148": -0.22, "W8": -0.36, "W12": -0.46, "W15": 0.02}, "spin_on_the_near_atoms_muB": 0.0, "shift_of_the_oxide's_bands_eV_by_distance_from_that_interface": {"4 Å": -0.03, "7 Å": -0.03, "10 Å": -0.03, "12 Å": -0.02, "15 Å": -0.01}}, "PBEsol": {"oxide_edges_nearest_the_defect_in_the_clean_stack_eV": {"valence": -2.88, "conduction": 0.73}, "those_edges_as_the_layer_of_defects_shifts_them_eV": {"valence": -2.91, "conduction": 0.71}, "peaks_that_it_adds_in_that_gap": "none found", "bader_electrons_gained_by_the_electrode": 0.95, "bader_charges": {"Al148": 2.28, "W8": 0.16, "W12": 0.04, "W15": 0.19}, "their_changes_from_the_clean_stack": {"Al148": -0.25, "W8": -0.35, "W12": -0.43, "W15": 0.02}, "spin_on_the_near_atoms_muB": 0.0, "shift_of_the_oxide's_bands_eV_by_distance_from_that_interface": {"4 Å": -0.03, "7 Å": -0.02, "10 Å": -0.02, "12 Å": -0.01, "15 Å": -0.01}}}, "run_times": ["search of the defect's forms with the learned potential PET-MAD, 3 runs (244 to 246 atoms): 178 to 319 s each on 16 vCPUs (Intel Xeon).", "relaxation with r²SCAN, 23 runs (244 to 246 atoms): 70 to 764 s each on 16 vCPUs (AMD EPYC, AMD EPYC 9755, AMD EPYC 9R45, Intel Xeon, Intel Xeon 6975P-C, Intel Xeon Platinum 8488C).", "single point with r²SCAN, 6 runs (244 to 246 atoms): 230 to 1,411 s each on 32 vCPUs (AMD EPYC, AMD EPYC 9755, Intel Xeon).", "relaxations with a learned potential, and not DFT, 3 runs (244 to 246 atoms): 9 to 11 s each on one shared H100.", "single point with r²SCAN, 2 runs (244 to 246 atoms): 13 s each on one H100.", "single point with HSE06 (245 atoms): 130 s on one H200.", "single point with HSE06, 3 runs (244 to 246 atoms): 124 to 170 s each on one H100.", "single point with LAK, 2 runs (245 to 246 atoms): 641 to 1,487 s each on 32 vCPUs (AMD EPYC, AMD EPYC 9755).", "single point with LAK, 2 runs (244 to 246 atoms): 35 to 48 s each on one H100.", "single point with PBEsol, 2 runs (245 to 246 atoms): 184 to 476 s each on 32 vCPUs (AMD EPYC, Intel Xeon).", "single point with PBEsol, 2 runs (244 to 246 atoms): 20 to 23 s each on one H100.", "survey of an interstitial's places with the learned potential PET-MAD, 2 runs (246 atoms): 132 to 145 s each on 16 vCPUs (AMD EPYC)."]}